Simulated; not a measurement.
{"fragment": "cyclo[C(CH2CH3)(O)CCCCH]", "formula": "C7H6O", "face": "Ru(10-15)", "about": "Part of a network of reactions for the thermal atomic layer deposition of Ru on itself. The slab was cut from the crystal at rev-vdW-DF2's lattice (a = 2.711, c = 4.276 Å), and is 7.2 Å thick, with its lowest 50% of atoms held. It has narrow (0001) terraces, between steps of both close-packed sorts. In rev-vdW-DF2's tests of this slab with Cl, CO and an adatom, a finer k-mesh than the energies' moved an energy of adsorption by up to 0.01 eV (0.6%), a wider cell (where the site was the same) by 0.01 eV (0.6%), and more held layers by 0.13 eV (7.0%), where the percentages are of those energies' mean size.", "method": "Plane-wave PAW DFT. rev-vdW-DF2 made the structures and vibrations, from starts that learned potentials proposed, and r²SCAN+rVV10, optB88-vdW and RPBE are single points on those structures. optB88-vdW is close kin to rev-vdW-DF2, so their agreement shows little, and RPBE has no dispersion, so it binds large fragments too weakly. A star marks what is adsorbed. Each fragment is alone in its cell on a clean face, where a film that grows is crowded and rough. Energies are electronic, with no zero-point energy unless they say so. The slab is Ru80, with its lowest 40 atoms held, in a cell of 1.35 nm² by 25 Å, with a dipole correction. Its k-mesh is 2×2 shifted for structures and 3×3 for energies, which are extrapolated from a Gaussian smearing of 0.2 eV. Each energy had a search for lower electronic states. rev-vdW-DF2's also tested for a magnet, and the other methods have spin only where it found one. Free molecules and solids were relaxed in rev-vdW-DF2 too, in cells and meshes of their own, and each method has one cutoff for them and the slab. Atoms count as bonded within 1.22 times the sum of their covalent radii plus 0.1 Å, and hollows of different stacking aren't told apart. Wavenumbers are with the slab held still, so by the reduced mass the stretch of a bond to one of its atoms is too low, by up to about half where that atom is much the lighter.", "search": "The learned potential PET-MAD relaxed 112 starts, which were made by docking it at random sites. It then tried 96 changes to the lowest. Another learned potential relaxed 144 more starts. DFT relaxed 5 of the proposed structures.", "known_errors": ["Against 9 binding energies of H, O and small molecules on Ru, Rh and Ir, derived from measurements, the mean absolute error was 0.33 eV (29% of the mean size) in rev-vdW-DF2, 0.49 (43%) in r²SCAN+rVV10, 0.33 (29%) in optB88-vdW and 0.29 (25%) in RPBE. In rev-vdW-DF2, all of them were too strong. RPBE's error is mostly that of NH₃ and two alkanes, which it binds too weakly or not at all. In rev-vdW-DF2, 7 differences between them of over 0.2 eV (0.61 on average) were 25% off, and 100% had the right sign. So rev-vdW-DF2 missed our pass mark (0.2 eV and 25%, with differences under 50% off and 85% right in sign). Trends between faces are barely tested. No measured case had a halogen, a precursor or a large ligand, or was on Mo or a compound.", "A random 75 early fragments were searched again, about three times as hard and from another seed. In rev-vdW-DF2 that found a state over 0.1 eV lower (3% of a mean formation energy) in 6 of them, by at most 0.8 eV. The larger ones among them had had about 50 to 65 starts on PET-MAD, where later ones have 112."], "first_starts_that_became_something_else_on_PET-MAD": {"CH3CH2C(O)CHCCC*": 11, "cyclo[C(CH2CH3)CCCCH]* + O*": 2, "cyclo[C(CH2CH3)(O)CCCC]* + H*": 1, "CH3CH2C(C)(O)CHCC*": 1, "others": 6}, "formation_energy_eV": {"reaction": "7 CH4(g) + H2O(g) → cyclo[C(CH2CH3)(O)CCCCH]* + 12 H2(g)", "rev-vdW-DF2": 6.56, "r²SCAN+rVV10": 7.33, "optB88-vdW": 6.7, "RPBE": 9.48, "range": "2.92 eV, 39% of their mean size (0.77 eV without RPBE)", "signs": "agree"}, "in_rev-vdW-DF2": {"bonded": "O to 2 Ru; C to 3 Ru (×2); C to 2 Ru; C to 1 Ru", "bonds_to_the_slab_Å": {"O9–Ru(s)": [2.05, 2.25], "C10–Ru(s)": [2.07, 2.14, 2.37], "C11–Ru(s)": [2.1, 2.15, 2.25], "C12–Ru(s)": [2.08, 2.21], "C13–Ru(s)": [2.12]}, "own_bonds_Å": {"C1–C5": 1.53, "C5–C8": 1.53, "C8–O9": 1.49, "C8–C10": 1.54, "C10–C11": 1.49, "C11–C12": 1.48, "C8–C13": 1.54, "C12–C13": 1.46}, "bader_charge_e": -1.57, "bader_charges_e": {"C1": 0.02, "C5": 0.06, "C8": 0.42, "O9": -0.92, "C10": -0.36, "C11": -0.41, "C12": -0.27, "C13": -0.15}, "work_function_eV": {"clean": 4.87, "with_it": 4.62}, "d_band_centre_of_the_bonded_atoms_when_clean_eV": -1.45, "largest_move_of_a_slab_atom_Å": 0.14, "wavenumbers_cm-1": "82 98 149 189 204 237 277 287 373 421 436 475 487 577 591 611 712 756 780 795 836 885 933 948 983 1042 1094 1110 1127 1222 1253 1294 1362 1422 1443 1451 2928 2940 2965 3003 3017 3040", "poses_and_their_eV_above_it_on_the_structures_mesh": [["O to 2 Ru; C to 3 Ru (×2); C to 2 Ru; C to 1 Ru", 0.0], ["O to 1 Ru; C to 3 Ru (×2); C to 2 Ru; C to 1 Ru", 0.04], ["O to 2 Ru; C to 3 Ru (×2); C to 2 Ru; C to 1 Ru", 0.04], ["O to 2 Ru; C to 3 Ru (×2); C to 2 Ru; C to 1 Ru", 0.06], ["O to 1 Ru; C to 2 Ru (×2); C to 3 Ru; C to 1 Ru", 0.06]], "structure_Å": "C1 0.00 0.00 3.41; H2 -0.44 -0.37 4.35; H3 0.66 0.85 3.66; H4 -0.82 0.39 2.79; C5 0.76 -1.11 2.70; H6 1.55 -1.53 3.34; H7 0.08 -1.94 2.44; C8 1.42 -0.65 1.40; O9 1.99 -1.87 0.77; C10 0.45 -0.02 0.38; C11 0.85 1.39 0.13; C12 2.10 1.68 0.87; C13 2.47 0.47 1.59; H14 3.09 0.47 2.50; Ru(s) 1.55 -2.43 -1.36; Ru(s) 3.83 -2.13 -0.12; Ru(s) 1.33 0.23 -1.55; Ru(s) -1.15 1.39 -0.64; Ru(s) -0.81 -1.26 -0.69; Ru(s) 0.99 2.97 -1.46; Ru(s) 3.23 3.17 -0.06; Ru(s) 3.69 0.52 -0.14"}, "run_times": ["a search for a fragment's poses with the learned potential PET-MAD (94 atoms): 701 s on 16 vCPUs (AMD EPYC).", "relaxations with a learned potential, and not DFT (94 atoms): 37 s on one shared H100.", "rev-vdW-DF2 relaxation of a slab, 6 runs (80 to 94 atoms): 45 to 421 s each on 16 vCPUs (AMD EPYC, Intel Xeon).", "rev-vdW-DF2 single point on a slab, with a search for lower electronic states, 4 runs (80 to 94 atoms): 31 to 611 s each on 16 vCPUs (AMD EPYC, Intel Xeon).", "r²SCAN+rVV10 single point on a slab, with a search for lower electronic states, 2 runs (80 to 94 atoms): 170 to 583 s each on 16 vCPUs (AMD EPYC).", "optB88-vdW single point on a slab, with a search for lower electronic states, 2 runs (80 to 94 atoms): 45 to 81 s each on 16 vCPUs (AMD EPYC).", "RPBE single point on a slab, with a search for lower electronic states, 2 runs (80 to 94 atoms): 39 to 84 s each on 16 vCPUs (AMD EPYC, Intel Xeon).", "rev-vdW-DF2 force constants of an adsorbate by finite differences in the DFT code, 3 runs (94 atoms): 609 to 3,213 s each on 16 vCPUs (AMD EPYC, Intel Xeon)."]}